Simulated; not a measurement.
{"formula": "Y3Cu", "space_group": "Immm", "property": "Bader charges", "method": {"name": "r²SCAN, with Bader's analysis of the density", "program": "our DFT code", "known_error": "In our tests on over 100 crystals, our DFT code's and VASP's mean charges of an element differed by 0.01 e in the median, and by about 0.3 e at most, in perchlorates, where our DFT code's match a calculation with all the electrons."}, "notes": ["A Bader charge is not an oxidation state: in a salt it's usually smaller, and in an alloy it also counts how the atoms share the space.", "Our own script averages the atoms' charges, and gives any maximum of the density on a bond between two like atoms of a non-metal or metalloid to those atoms.", "Electrons between the atoms, as in an electride, count as an atom's unless the density has a maximum there."], "caution": "Some of these results are doubtful; see the notes after them.", "values": {"mean_charges_e": {"Y": null, "Cu": -2.14}, "mean_basin_volumes_Å3": {"Y": 23.5, "Cu": 32.8}, "electrons_outside_the_atoms_per_formula_unit": null}, "structure": {"cell": {"a": 3.637, "b": 5.285, "c": 11.248}, "sites": [["Y", "2a", 0, 0, 0], ["Y", "4j", 0.5, 0, 0.3006], ["Cu", "2c", 0.5, 0.5, 0]], "relaxed_in": "r²SCAN", "starting_structure": "a calculated one from the Alexandria database"}, "ground_state": {"method": "r²SCAN", "program": "our DFT code", "energy_above_hull_meV_per_atom": 81, "magnetic_order": "none"}, "notes_on_the_results": {"notes": ["The density has maxima away from the nuclei, whose 0.53 electrons per formula unit belong to no atom.", "Some are so faint that a small change of the density could remove them. Y has +0.89 e with them and about +0.71 without, so its charge is not settled.", "The basins leave out 4% of the cell, where the density is under 0.001 electrons per bohr³ or belongs to no atom.", "The remaining notes are on the crystal's structure and ground state.", "Another structure of this formula, one from Alexandria in space group Pnma, lies 69 meV per atom below the crystal."]}, "run_times": {"this_property": ["Our DFT code, r²SCAN single point with Bader charges (4 atoms, 1,944 k-points): 54 s on 4 vCPUs (Intel Xeon)."]}}